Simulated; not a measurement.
{"formula": "(ClO2)RuF6", "space_group": "P2/c", "property": "band gap and magnetic moments under pressure", "method": {"name": "r²SCAN+rVV10, from cells of slightly less and more volume with the shape and atoms relaxed, at 0 K", "program": "dft", "known_error": "In our tests of r²SCAN on nine mostly stiff crystals without moments, the gap's dE/d ln V was on average 1.0 eV from the measured one and its dE/dP 7 meV per GPa, though a soft crystal's error per GPa can be many times that, and those tests say nothing of a magnet's slopes."}, "notes": ["Its molecules, chains or layers are only weakly bound to one another, so the modulus, and any slope per GPa, is rough.", "The remaining notes are on the crystal's structure and ground state.", "Without a U, the gap in r²SCAN+rVV10 of a compound with moments on an open d shell can be several times too narrow.", "r²SCAN+rVV10 can choose the wrong magnetic order, or give one to a crystal that really has none."], "caution": "Some of these results are doubtful; see the notes after them.", "values": {"gap_slope_with_pressure_meV_per_GPa": 39.3, "gap_slope_with_log_volume_eV": -0.72, "least_direct_gap_slope_with_log_volume_eV": -0.73, "log_moment_slope_with_log_volume": 0.01, "hydrostatic_bulk_modulus_GPa": 18.4}, "structure": {"cell": {"a": 6.956, "b": 5.627, "c": 9.503, "beta": 133}, "sites": [["Ru", "2e", 0, -0.0072, 0.25], ["Cl", "2f", 0.5, 0.6398, 0.25], ["O", "4g", 0.3627, 0.491, 0.5777], ["F", "4g", 0.1386, 0.2551, 0.7051], ["F", "4g", 0.1461, 0.2204, 0.2078], ["F", "4g", 0.3029, 0.0106, 1.0108]], "relaxed_in": "r²SCAN+rVV10", "starting_structure": "a calculated one from the Materials Project"}, "ground_state": {"method": "r²SCAN+rVV10", "program": "dft", "energy_above_hull_meV_per_atom": 0, "band_gap_eV": 1.32, "magnetic_order": "antiferromagnetic"}, "notes_on_the_results": {"notes": ["With 2% less and more volume (steps of 0.02 in ln V), and the shape and atoms relaxed, in the same magnetic order, the pressure changes by +0.40 and −0.34 GPa, which is a bulk modulus of 18.4 GPa. Each 1% of volume changes a by 0.21%, b by 0.25% and c by 0.42%, and the angles too.", "The r²SCAN+rVV10 gap changes by +14 meV when squeezed and by −15 meV when stretched, so dE/d ln V is −0.72 eV and dE/dP is 39.3 meV per GPa.", "The gap stays direct, so the least direct gap has nearly the same slope.", "The integral of the spin density's size, which is 0.31 μB per atom, changes by −0.03% when squeezed and by +0.02% when stretched, so d ln m/d ln V is 0.01.", "A slope of under 1 eV in the volume is within the method's error, so even its sign is unsure.", "The remaining notes are on the crystal's structure and ground state.", "The ground state leaves out spin–orbit coupling, which is strong on Ru, and can change or remove the moments, and with them the order and any gap."]}, "run_times": {"this_property": ["r²SCAN+rVV10 relaxation in a fixed cell, 7 runs (40 atoms, 72 k-points, spin-polarised): from 35 s (3 steps) to 3.7 min (6 steps) on 16 vCPUs, summing to 11 min.", "r²SCAN+rVV10 single point with band energies, 3 runs (40 atoms, 72 k-points, spin-polarised): from 26 s (bands at 36 k-points) to 29 s (bands at 50 k-points) on 16 vCPUs (AMD EPYC), summing to 83 s.", "Together these used 3.4 vCPU-hours."]}}